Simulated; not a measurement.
{"formula": "Ba2Ni7F18", "space_group": "P-1", "property": "Bader charges", "method": {"name": "r²SCAN+U (U = 2.4 eV on Ni), with Bader's analysis of the density", "program": "our DFT code", "known_error": "In our tests on over 100 crystals, our DFT code's and VASP's mean charges of an element differed by 0.01 e in the median, and by about 0.3 e at most, in perchlorates, where our DFT code's match a calculation with all the electrons."}, "notes": ["A Bader charge is not an oxidation state: in a salt it's usually smaller, and in an alloy it also counts how the atoms share the space.", "Our own script averages the atoms' charges, and gives any maximum of the density on a bond between two like atoms of a non-metal or metalloid to those atoms.", "The remaining notes are on the crystal's structure and ground state.", "In our tests on five chlorides and bromides, the gap in r²SCAN with a U was up to 1.5 eV too narrow. We have tested no fluoride, whose gap may be several eV too narrow.", "r²SCAN+U can choose the wrong magnetic order, or give one to a crystal that really has none."], "values": {"mean_charges_e": {"Ba": 1.77, "Ni": 1.49, "F": -0.78}, "mean_basin_volumes_Å3": {"Ba": 22.9, "Ni": 8.7, "F": 12.5}}, "structure": {"cell": {"a": 6.922, "b": 7.225, "c": 7.446, "alpha": 94.44, "beta": 93.24, "gamma": 115.76}, "sites": [["Ba", "2i", 0.3132, 0.6928, 0.1339], ["Ni", "1a", 0, 0, 0], ["Ni", "2i", 0.1818, 0.3848, 0.6962], ["Ni", "2i", 0.1903, 0.8769, 0.6823], ["Ni", "2i", 0.3948, 0.2786, 0.3825], ["F", "2i", 0.0807, 0.2833, 0.929], ["F", "2i", 0.0964, 0.1249, 0.2602], ["F", "2i", 0.0986, 0.6055, 0.7796], ["F", "2i", 0.1084, 0.7717, 0.4257], ["F", "2i", 0.283, 0.0077, 0.9436], ["F", "2i", 0.2953, 0.1754, 0.6212], ["F", "2i", 0.318, 0.5128, 0.4727], ["F", "2i", 0.4802, 0.5615, 0.8232], ["F", "2i", 0.4957, 0.9224, 0.6812]], "relaxed_in": "r²SCAN+U (U = 2.4 eV on Ni)", "starting_structure": "a measured one from the Crystallography Open Database"}, "ground_state": {"method": "r²SCAN+U", "program": "our DFT code", "energy_above_hull_meV_per_atom": 0, "magnetic_order": "ferrimagnetic"}, "run_times": {"this_property": ["Our DFT code, r²SCAN+U single point with Bader charges (27 atoms, 144 k-points, spin-polarised): 2.0 min on 16 vCPUs (AMD EPYC)."]}}